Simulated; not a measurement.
{"formula": "Sc2Rh5CuSi2", "space_group": "P4/mbm", "property": "electric field gradients and quadrupole couplings", "method": {"name": "r²SCAN", "program": "dft", "known_error": "In our tests on 74 crystals, 83 quadrupole couplings of various elements lay typically 10% from the measured ones, and within 25% four times in five, though small ones can be far off."}, "notes": ["The gradients are for atoms at rest. Vzz is the tensor's principal value of largest size. A coupling is the size of eQVzz/h, for the isotope's tabulated quadrupole moment Q (Stone, IAEA, INDC(NDS)-0833, 2021). A site's number counts its element's sites in the structure's order."], "caution": "Some of these results are doubtful; see the notes after them.", "values": {"sites": {"Sc": {"Vzz_1e21_V_per_m2": -2.32, "asymmetry": 0.04, "isotope": "45Sc", "quadrupole_coupling_size_MHz": 12.3, "highest_NQR_line_MHz": 2.64}, "Rh1": {"Vzz_1e21_V_per_m2": -5.51, "asymmetry": 0.94}, "Rh2": {"Vzz_1e21_V_per_m2": 3.14, "asymmetry": 0.73}, "Cu": {"Vzz_1e21_V_per_m2": 1.27, "asymmetry": 0.0, "Vzz_axis": "along c", "isotope": "63Cu", "quadrupole_coupling_size_MHz": 6.76, "highest_NQR_line_MHz": 3.38}, "Si": {"Vzz_1e21_V_per_m2": -1.52, "asymmetry": 0.58}}}, "structure": {"cell": {"a": 9.386, "c": 3.339}, "sites": [["Sc", "4g", 0.1714, 0.6714, 0], ["Rh", "2c", 0, 0.5, 0.5], ["Rh", "8j", 0.0693, 0.2056, 0.5], ["Cu", "2a", 0, 0, 0], ["Si", "4g", 0.3705, 0.8705, 0]], "relaxed_in": "r²SCAN", "starting_structure": "a calculated one from the Alexandria database"}, "ground_state": {"method": "r²SCAN", "program": "dft", "energy_above_hull_meV_per_atom": 48, "magnetic_order": "none"}, "notes_on_the_results": {"notes": ["By Löwdin's projections, Cu's d orbitals hold 9.72 electrons, and dxy + dx²−y² − (dxz + dyz)/2 − dz² is +0.01, with z along the axis of Vzz. These counts move charge from anions to cations, so they compare only between sites with like neighbours, and to about 0.03 electron. A positive imbalance makes Vzz more positive, but uneven p orbitals, which aren't counted, often outweigh it.", "At Sc, Rh1, Rh2 and Si, a coarser mesh of k-points may change the gradient by up to a quarter, or by 0.04 × 10²¹ V/m² where it is small.", "Where the asymmetry is near 1, Vzz's sign and axis say little."]}, "run_times": {"this_property": ["r²SCAN single point with electric field gradients, 2 runs (20 atoms): 23 s (288 k-points) and 42 s (640 k-points) on 16 vCPUs (Intel Xeon).", "r²SCAN single point (20 atoms, 288 k-points): 27 s on 16 vCPUs (Intel Xeon).", "Together these used 25 vCPU-minutes."]}}